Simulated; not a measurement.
{"formula": "TlAgTiBr6", "space_group": "P312", "property": "relaxed structure and formation energy", "method": {"name": "r²SCAN+rVV10", "program": "our DFT code"}, "notes": ["A learned potential took the relaxation's first steps, and DFT finished it. No distortion of lower symmetry was looked for, except any that an order of spins or orbitals brings, so the crystal may be unstable against one.", "The values with spin–orbit coupling rest on a further run, with no atom moved. All the others leave it out. In our tests on six compounds, our DFT code and VASP differed by 0.01 eV per atom on average in the coupling's effect on the formation energy.", "The hull is built from a list of measured and predicted phases of these elements, in the same method. Most of those were relaxed by a learned potential and then loosely by DFT, which in a few left the potential's cell as it was.", "In our tests the cohesive energies of 22 transition metals missed by 0.4 eV per atom on average, and a compound carries its elements' errors in proportion.", "Without spin–orbit coupling, which lowers free atoms of Tl, Pb, Bi and Po, the cohesive energy is too high.", "Our list of phases has no other structure of this formula, so none was compared.", "r²SCAN+rVV10 puts Cu's and Ag's filled d levels too high, so such a compound's gap is typically 1 to 2 eV too narrow, and can close."], "structure": {"cell": {"a": 7.078, "c": 6.567}, "sites": [["Tl", "1a", 0, 0, 0], ["Ag", "1d", "1/3", "2/3", 0.5], ["Ti", "1f", "2/3", "1/3", 0.5], ["Br", "6l", 0.3917, 0.0329, 0.725]], "relaxed_in": "r²SCAN+rVV10", "before_relaxation": {"source": "a calculated one from the Alexandria database", "space_group": "P312", "cell": {"a": 7.192, "c": 6.912}, "sites": [["Tl", "1a", 0, 0, 0], ["Ag", "1d", "1/3", "2/3", 0.5], ["Ti", "1f", "2/3", "1/3", 0.5], ["Br", "6l", 0.3921, 0.0357, 0.714]]}}, "values": {"formation_energy_eV_per_atom": -1.009, "energy_above_hull_meV_per_atom": 66, "cohesive_energy_eV_per_atom": 3.16, "band_gap_eV": 0.82, "gap_is_direct": false, "least_direct_gap_eV": 0.98, "density_g_per_cm3": 4.89, "volume_Å3_per_atom": 31.66, "magnetic_order": "none", "formation_energy_with_spin_orbit_eV_per_atom": -0.987, "band_gap_with_spin_orbit_eV": 0.76, "least_direct_gap_with_spin_orbit_eV": 0.92, "dimensions_of_bonding": 3, "is_polar": false, "nearest_neighbours_Å": {"Ti–Br": 2.52, "Ag–Br": 2.83, "Tl–Br": 3.22}, "neighbours": {"Tl": "6 Br at 3.22 Å [TlBr₆ octahedron, angles 83 to 94°]", "Ag": "6 Br at 2.83 Å [AgBr₆ octahedron, angles 75 to 96°]", "Ti": "6 Br at 2.52 Å [TiBr₆ octahedron, angles 86 to 96°]", "Br": "1 Ti at 2.52 Å, 1 Ag at 2.83 Å (Ti–Br–Ag 99°) and 1 Tl at 3.22 Å"}, "lowest_mixture_of_other_formulas": [{"formula": "Tl2TiBr6", "space_group": "P2_1/c", "share_of_atoms": 0.5, "formation_energy_eV_per_atom": -1.214, "structure_is_from": "Alexandria"}, {"formula": "TiBr4", "space_group": "C2/c", "share_of_atoms": 0.278, "formation_energy_eV_per_atom": -1.336, "structure_is_by_analogy": true}, {"formula": "AgBr", "space_group": "Fm-3m", "share_of_atoms": 0.222, "formation_energy_eV_per_atom": -0.436, "structure_is_from": "the Materials Project"}], "energy_above_that_mixture_meV_per_atom": 66}, "notes_on_the_results": {"notes": ["Through its 6 Br, Tl shares corners with 6 Ag and 6 Ti. Through its 6 Br, Ag shares edges with 3 Ti, and corners with 6 Tl. Through its 6 Br, Ti shares edges with 3 Ag, and corners with 6 Tl.", "The formation energy is relative to hcp Tl, fcc Ag, ω-Ti (lower in r²SCAN+rVV10 than its usual form) and solid Br₂.", "The TiBr₄ in the mixture lies 3 meV per atom below a measured form, which is in space group Pa-3 (COD 1535632).", "No moments survive from a start with parallel spins.", "The band gap is indirect, from a point near k = (0.66, −0.32, 0.06) to L. The least direct gap lies at a point near k = (0.66, −0.32, 0.06). Here k is in the reciprocal axes of the conventional cell."], "on_the_method": {"known_error": "On compounds with a large volume per atom in our tests, it missed measured formation enthalpies by 0.06 eV per atom and volumes by 1.7% on average. Its competing phases and elements may have used any of our builds. Put on one zero, their energies agreed within 0.13 meV per atom in nine of ten, but about one magnetic run in fifty ended in another state."}}, "run_times": {"relaxation_and_ground_state": ["The learned potential PET-MAD, first guess at the structure, which DFT may not use (9 atoms): 10 s on 4 vCPUs (AMD EPYC).", "Our DFT code, r²SCAN+rVV10 single point, 3 runs (9 atoms): from 13 s (4×4×4 k-mesh) to 23 s (4×4×4 k-mesh, spin-polarised) on 4 vCPUs (Intel Xeon), summing to 56 s.", "Our DFT code, r²SCAN+rVV10 relaxation, 2 runs (9 atoms): 6 s (150 k-points, 2 steps) and 12 s (80 k-points, 7 steps) on 16 vCPUs (Intel Xeon).", "Our DFT code, r²SCAN+rVV10 single point with band energies (9 atoms, 96 k-points, bands at 66 k-points): 14 s on 16 vCPUs (Intel Xeon).", "Our DFT code, r²SCAN+rVV10 single point with band energies, 2 runs (9 atoms, 96 k-points): 15 s (bands at 19 k-points) and 27 s (bands at 42 k-points) on 4 vCPUs (Intel Xeon).", "Our DFT code, r²SCAN+rVV10+SOC single point with band energies (9 atoms, 4×4×4 k-mesh, bands at 10 k-points): 19 s on 16 vCPUs (Intel Xeon).", "Together these used 21 vCPU-minutes."]}}